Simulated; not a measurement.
{"formula": "Sr2AlSbTe5", "space_group": "Cmc2_1", "property": "infrared spectrum", "method": {"name": "r²SCAN+rVV10, from the harmonic vibrations at Γ and the Born charges, with the response to a field in r²SCAN", "program": "dft", "known_error": "In our tests of r²SCAN on 200 measured infrared and Raman lines of 41 crystals, half of the frequencies were within 1.6% and nine in ten within 7%, soft ones worst, but no intensity was compared with a measurement."}, "notes": ["By symmetry, the optical modes are 9A2, seen in Raman spectra alone; and 17A1 + 8B1 + 17B2, seen in both Raman and infrared spectra.", "Only a few kinds of bond are examined in naming a mode's motion, so it may also stretch others.", "The lines are at their harmonic, transverse frequencies. Stability away from Γ wasn't calculated. Intensities are areas, averaged over directions and for a mole of the formula as it's written. A relative one has the largest as 100, and is null where symmetry forbids the line. Brackets give the direction of the field that is absorbed. Only the main shares of the kinetic energy are given.", "The values leave out spin–orbit coupling.", "The remaining notes are on the crystal's structure and ground state.", "The gap in r²SCAN+rVV10 is typically 20 to 30% too narrow, by our tests."], "caution": "Some of these results are doubtful; see the notes after them.", "structure": {"cell": {"a": 4.372, "b": 19.714, "c": 13.8}, "sites": [["Sr", "4a", 0, 0.1125, 0], ["Sr", "4a", 0, 0.1264, 0.3609], ["Al", "4a", 0, 0.4395, 0.2542], ["Sb", "4a", 0, 0.2086, 0.656], ["Te", "4a", 0, 0.0403, 0.646], ["Te", "4a", 0, 0.2843, 0.0069], ["Te", "4a", 0, 0.3129, 0.3184], ["Te", "4a", 0, 0.3545, 0.6786], ["Te", "4a", 0, 0.4952, 0.9157]], "relaxed_in": "r²SCAN+rVV10", "starting_structure": "a calculated one from the Alexandria database"}, "values": {"infrared_active_lines": 42, "strongest_line_cm-1": 60, "its_intensity_km_per_mol": 349, "total_intensity_km_per_mol": 2690, "highest_polar_longitudinal_frequency_cm-1": 354, "lines": [{"frequency_cm-1": 21, "symmetry": "A1 (∥ c)", "relative_intensity": 3, "raman_active": true, "kinetic_energy": "Te 72%"}, {"frequency_cm-1": 37, "symmetry": "A1 (∥ c)", "relative_intensity": 0, "raman_active": true, "kinetic_energy": "Te 63%, Sr 32%"}, {"frequency_cm-1": 42, "symmetry": "A2", "relative_intensity": null, "raman_active": true, "kinetic_energy": "Sb 51%, Te 46%"}, {"frequency_cm-1": 44, "symmetry": "B2 (∥ b)", "relative_intensity": 0, "raman_active": true, "kinetic_energy": "Sr 43%, Te 42%"}, {"frequency_cm-1": 47, "symmetry": "B2 (∥ b)", "relative_intensity": 17, "raman_active": true, "kinetic_energy": "Te 76%, Sr 21%"}, {"frequency_cm-1": 47, "symmetry": "B1 (∥ a)", "relative_intensity": 66, "raman_active": true, "kinetic_energy": "Te 89%"}, {"frequency_cm-1": 49, "symmetry": "A1 (∥ c)", "relative_intensity": 23, "raman_active": true, "kinetic_energy": "Te 70%, Sr 27%"}, {"frequency_cm-1": 54, "symmetry": "A2", "relative_intensity": null, "raman_active": true, "kinetic_energy": "Te 68%, Sr 30%"}, {"frequency_cm-1": 54, "symmetry": "A1 (∥ c)", "relative_intensity": 0, "raman_active": true, "kinetic_energy": "Te 77%"}, {"frequency_cm-1": 55, "symmetry": "B2 (∥ b)", "relative_intensity": 0, "raman_active": true, "kinetic_energy": "Te 61%, Sr 21%, Sb 18%"}, {"frequency_cm-1": 57, "symmetry": "A2", "relative_intensity": null, "raman_active": true, "kinetic_energy": "Te 61%, Sr 39%"}, {"frequency_cm-1": 58, "symmetry": "B1 (∥ a)", "relative_intensity": 14, "raman_active": true, "kinetic_energy": "Te 71%, Sb 16%"}, {"frequency_cm-1": 60, "symmetry": "B1 (∥ a)", "relative_intensity": 100, "raman_active": true, "kinetic_energy": "Sb 64%, Te 26%"}, {"frequency_cm-1": 66, "symmetry": "A2", "relative_intensity": null, "raman_active": true, "kinetic_energy": "Te 71%"}, {"frequency_cm-1": 67, "symmetry": "B2 (∥ b)", "relative_intensity": 7, "raman_active": true, "kinetic_energy": "Te 80%"}, {"frequency_cm-1": 71, "symmetry": "A2", "relative_intensity": null, "raman_active": true, "kinetic_energy": "Te 73%, Sb 24%"}, {"frequency_cm-1": 73, "symmetry": "A1 (∥ c)", "relative_intensity": 3, "raman_active": true, "kinetic_energy": "Te 44%, Sr 30%, Sb 24%"}, {"frequency_cm-1": 73, "symmetry": "B2 (∥ b)", "relative_intensity": 0, "raman_active": true, "kinetic_energy": "Te 67%, Sr 21%"}, {"frequency_cm-1": 77, "symmetry": "B2 (∥ b)", "relative_intensity": 4, "raman_active": true, "kinetic_energy": "Te 55%, Sr 24%, Sb 18%"}, {"frequency_cm-1": 83, "symmetry": "A1 (∥ c)", "relative_intensity": 6, "raman_active": true, "kinetic_energy": "Te 75%, Sr 19%"}, {"frequency_cm-1": 83, "symmetry": "B1 (∥ a)", "relative_intensity": 0, "raman_active": true, "kinetic_energy": "Te 91%"}, {"frequency_cm-1": 87, "symmetry": "B2 (∥ b)", "relative_intensity": 9, "raman_active": true, "kinetic_energy": "Te 82%"}, {"frequency_cm-1": 89, "symmetry": "A1 (∥ c)", "relative_intensity": 5, "raman_active": true, "kinetic_energy": "Te 50%, Sr 48%"}, {"frequency_cm-1": 91, "symmetry": "B1 (∥ a)", "relative_intensity": 5, "raman_active": true, "kinetic_energy": "Sr 80%, Te 18%"}, {"frequency_cm-1": 97, "symmetry": "B2 (∥ b)", "relative_intensity": 0, "raman_active": true, "kinetic_energy": "Te 73%, Sr 24%"}, {"frequency_cm-1": 100, "symmetry": "A1 (∥ c)", "relative_intensity": 15, "raman_active": true, "kinetic_energy": "Te 69%, Sr 26%"}, {"frequency_cm-1": 101, "symmetry": "A2", "relative_intensity": null, "raman_active": true, "kinetic_energy": "Te 79%"}, {"frequency_cm-1": 104, "symmetry": "B2 (∥ b)", "relative_intensity": 10, "raman_active": true, "kinetic_energy": "Te 58%, Sr 40%"}, {"frequency_cm-1": 108, "symmetry": "B1 (∥ a)", "relative_intensity": 6, "raman_active": true, "kinetic_energy": "Te 84%"}, {"frequency_cm-1": 108, "symmetry": "A2", "relative_intensity": null, "raman_active": true, "kinetic_energy": "Sr 51%, Te 45%"}, {"frequency_cm-1": 108, "symmetry": "A1 (∥ c)", "relative_intensity": 1, "raman_active": true, "kinetic_energy": "Te 55%, Sr 36%"}, {"frequency_cm-1": 114, "symmetry": "B2 (∥ b)", "relative_intensity": 22, "raman_active": true, "kinetic_energy": "Sr 53%, Te 43%"}, {"frequency_cm-1": 115, "symmetry": "A1 (∥ c)", "relative_intensity": 36, "raman_active": true, "kinetic_energy": "Te 61%, Sr 36%"}, {"frequency_cm-1": 117, "symmetry": "A2", "relative_intensity": null, "raman_active": true, "kinetic_energy": "Sr 57%, Te 42%"}, {"frequency_cm-1": 119, "symmetry": "B1 (∥ a)", "relative_intensity": 72, "raman_active": true, "kinetic_energy": "Sr 61%, Te 39%"}, {"frequency_cm-1": 120, "symmetry": "A1 (∥ c)", "relative_intensity": 1, "raman_active": true, "kinetic_energy": "Te 56%, Sr 42%"}, {"frequency_cm-1": 126, "symmetry": "B2 (∥ b)", "relative_intensity": 28, "raman_active": true, "kinetic_energy": "Te 50%, Sr 46%"}, {"frequency_cm-1": 126, "symmetry": "A1 (∥ c)", "relative_intensity": 19, "raman_active": true, "kinetic_energy": "Sr 54%, Te 45%"}, {"frequency_cm-1": 128, "symmetry": "B2 (∥ b)", "relative_intensity": 3, "raman_active": true, "kinetic_energy": "Te 67%, Sr 32%"}, {"frequency_cm-1": 133, "symmetry": "B2 (∥ b)", "relative_intensity": 39, "raman_active": true, "kinetic_energy": "Te 76%"}, {"frequency_cm-1": 136, "symmetry": "A1 (∥ c)", "relative_intensity": 0, "raman_active": true, "kinetic_energy": "Te 93%"}, {"frequency_cm-1": 138, "symmetry": "A1 (∥ c)", "relative_intensity": 21, "raman_active": true, "kinetic_energy": "Sb 57%, Te 40%"}, {"frequency_cm-1": 145, "symmetry": "B2 (∥ b)", "relative_intensity": 12, "raman_active": true, "kinetic_energy": "Te 48%, Sb 36%, Sr 16%"}, {"frequency_cm-1": 147, "symmetry": "A1 (∥ c)", "relative_intensity": 6, "raman_active": true, "kinetic_energy": "Sb 53%, Te 41%"}, {"frequency_cm-1": 156, "symmetry": "B2 (∥ b)", "relative_intensity": 4, "raman_active": true, "kinetic_energy": "Sb 59%, Te 34%"}, {"frequency_cm-1": 256, "symmetry": "A2", "relative_intensity": null, "raman_active": true, "kinetic_energy": "Al 84%, Te 16%", "motion": "stretches Al–Te"}, {"frequency_cm-1": 258, "symmetry": "B1 (∥ a)", "relative_intensity": 82, "raman_active": true, "kinetic_energy": "Al 85%, Te 15%", "motion": "stretches Al–Te"}, {"frequency_cm-1": 285, "symmetry": "B2 (∥ b)", "relative_intensity": 74, "raman_active": true, "kinetic_energy": "Al 87%", "motion": "stretches Al–Te"}, {"frequency_cm-1": 293, "symmetry": "A1 (∥ c)", "relative_intensity": 0, "raman_active": true, "kinetic_energy": "Al 87%", "motion": "stretches Al–Te"}, {"frequency_cm-1": 347, "symmetry": "A1 (∥ c)", "relative_intensity": 45, "raman_active": true, "kinetic_energy": "Al 90%", "motion": "stretches Al–Te"}, {"frequency_cm-1": 353, "symmetry": "B2 (∥ b)", "relative_intensity": 7, "raman_active": true, "kinetic_energy": "Al 89%", "motion": "stretches Al–Te"}]}, "ground_state": {"method": "r²SCAN+rVV10", "program": "dft", "energy_above_hull_meV_per_atom": 20, "magnetic_order": "none"}, "notes_on_the_results": {"notes": ["The second strongest line, at 258 cm⁻¹, is 82% as strong as the strongest, so a small error could make them change places.", "The Born charges, as means over directions and each element's atoms, are 2.86 for Sr, 2.28 for Al, 4.95 for Sb and −2.59 for Te. A line's dipole needn't follow from the mean Born charges, since their principal values run from 1.47 to 2.83 for Al, from 3.42 to 7.24 for Sb and from −4.78 to −1.07 for Te."]}, "run_times": {"this_property": ["r²SCAN+rVV10 finite-difference Γ-point phonons with their ground state (18 atoms, 24 k-points): 6.8 min on 16 vCPUs (Intel Xeon).", "r²SCAN DFPT permittivity and Born charges with their ground state (18 atoms, 24 k-points, 162-point k-mesh for the density and further k-points of its own for the field's response): 4.6 min on 16 vCPUs (Intel Xeon).", "Together these used 3.0 vCPU-hours."]}}